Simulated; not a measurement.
{"formula": "AgAlSe2", "space_group": "I-42d", "property": "vacancy", "of": {"defect": "Ag vacancy", "charge": 0}, "method": {"name": "r²SCAN supercell, relaxed in a fixed cell", "program": "dft", "known_error": "In 25 pure metals the vacancy's energy was 0.3 eV from the measured one on average and up to 1.1 eV off, and five vacancies other than O's in compounds with a gap were 0.2 to 1.1 eV too low; no alloy or metallic compound was checked, and of magnetic compounds only two oxides, whose O vacancies were 0.3 and 0.9 eV too high."}, "notes": ["It is in a supercell of 64 atoms that repeats every 12.0 Å.", "In the compound the chemical potential of Ag is at most its element's, and wherever it is lower, the vacancy costs less by as much.", "This functional tends to spread holes that may really be localised, with a distortion and a deep level, and no starting structure was made to localise one.", "Only the neutral defect was calculated, though in a crystal with a gap a charged one may cost less.", "The remaining notes are on the crystal's structure and ground state.", "r²SCAN puts Cu's and Ag's filled d levels too high, so such a compound's gap is typically 0.6 to 1.1 eV too narrow, and can close."], "caution": "Some of these results are doubtful; see the notes after them.", "structure": {"cell": {"a": 6, "c": 10.939}, "sites": [["Ag", "4a", 0, 0, 0], ["Al", "4b", 0, 0, 0.5], ["Se", "8d", 0.2876, 0.25, 0.125]], "relaxed_in": "r²SCAN", "starting_structure": "a measured one from the Crystallography Open Database"}, "values": {"formation_energy_with_its_atom_put_in_its_element_eV": 0.93, "the_same_with_no_atom_moved_eV": 1.19, "element_as": "fcc Ag (space group Fm-3m)", "change_of_net_moment_muB": null}, "ground_state": {"method": "r²SCAN", "program": "dft", "energy_above_hull_meV_per_atom": 0, "magnetic_order": "none"}, "notes_on_the_results": {"notes": ["Relaxing moves the nearest atoms: 4 Se by 0.17 Å inwards on average.", "It has no moment in this cell, where both spins share an odd number of electrons equally, though a lone vacancy would have at least one unpaired. The crystal's gap in r²SCAN is 1.79 eV, and the vacancy leaves 1.0 holes in the valence band or near it. Electrons or holes crowd the band of so small a cell, and an estimate of that, 0.09 eV, has been taken off the energy.", "A learned potential (PET-OMat) gave DFT its first guess, and found no other low minimum by pushing the atoms around this vacancy."]}, "run_times": {"this_property": ["The learned potential PET-OMat, relaxations of a supercell with a vacancy (63 atoms, 1 defect position): 35 s on 16 vCPUs (AMD EPYC).", "r²SCAN relaxation in a fixed cell, 2 runs (9 k-points): 36 s (63 atoms, 4 steps) and 41 s (64 atoms, 5 steps) on 16 vCPUs (AMD EPYC).", "r²SCAN single point, 4 runs (63 atoms): from 23 s (9 k-points) to 54 s (9 k-points, spin-polarised) on 16 vCPUs, summing to 2.3 min.", "r²SCAN single point, 2 runs (8 atoms): 9 s (72 k-points) and 10 s (128 k-points) on 4 vCPUs (AMD EPYC).", "Together these used 68 vCPU-minutes.", "Its runs, timed or not, include those on the perfect crystal, but not any shared ones behind its element's energy."]}}